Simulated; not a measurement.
{"formula": "Rb3Cr2Cl7", "space_group": "I4/mmm", "property": "relaxed structure and formation energy", "method": {"name": "r²SCAN+U+rVV10 (U = 1 eV on Cr)", "program": "dft", "known_error": "On oxides and halides with a U in our tests, it missed measured formation enthalpies by 0.03 eV per atom and volumes by 2% on average. Its competing phases and elements may have used any of our builds. Put on one zero, their energies agreed within 0.13 meV per atom in nine of ten, but about one magnetic run in fifty ended in another state."}, "notes": ["A learned potential took the relaxation's first steps, and DFT finished it. No distortion of lower symmetry was looked for, except any that an order of spins or orbitals brings, so the crystal may be unstable against one.", "The hull is built from a list of measured and predicted phases of these elements, in the same method. Most of those were relaxed by a learned potential and then loosely by DFT, which in a few left the potential's cell as it was.", "The energies of the metals with a U, and of O₂, F₂ and Cl₂, each have a shift that is fitted to measured formation enthalpies.", "The states at the Fermi level are averaged over about 0.1 eV.", "A label such as Rb1 counts that element's sites, in the structure's order.", "The formation energy is relative to bcc Rb, Cr's fitted energy and Cl₂'s fitted energy.", "Our list of phases has no other structure of this formula, so none was compared.", "r²SCAN+U+rVV10 can choose the wrong magnetic order, or give one to a crystal that really has none."], "caution": "Some of these results are doubtful; see the notes after them.", "structure": {"cell": {"a": 4.94, "c": 25.901}, "sites": [["Rb", "2a", 0, 0, 0], ["Rb", "4e", 0, 0, 0.1823], ["Cr", "4e", 0, 0, 0.4036], ["Cl", "2b", 0, 0, 0.5], ["Cl", "4e", 0, 0, 0.3074], ["Cl", "8g", 0, 0.5, 0.0942]], "relaxed_in": "r²SCAN+U+rVV10 (U = 1 eV on Cr)", "before_relaxation": {"source": "a calculated one from the Alexandria database", "space_group": "I4/mmm", "cell": {"a": 5.037, "c": 26.141}, "sites": [["Rb", "2a", 0, 0, 0], ["Rb", "4e", 0, 0, 0.1818], ["Cr", "4e", 0, 0, 0.4041], ["Cl", "2b", 0, 0, 0.5], ["Cl", "4e", 0, 0, 0.3097], ["Cl", "8g", 0, 0.5, 0.0943]]}}, "values": {"formation_energy_eV_per_atom": -1.834, "energy_above_hull_meV_per_atom": 9, "band_gap_eV": 0.0, "states_at_fermi_level_per_eV_per_atom": 0.15, "unenhanced_sommerfeld_coefficient_mJ_per_K2_per_mol_of_atoms": 0.36, "density_g_per_cm3": 3.2, "volume_Å3_per_atom": 26.34, "magnetic_order": "ferromagnetic", "kind_of_order_is_decided_in_this_method": false, "net_moment_μB_per_formula_unit": 8.0, "dimensions_of_bonding": 3, "is_polar": false, "nearest_neighbours_Å": {"Cr–Cl": 2.47, "Rb–Cl": 3.24}, "neighbours": {"Rb1": "12 Cl (8 at 3.47 and 4 at 3.49 Å) [RbCl₁₂ cuboctahedron]", "Rb2": "9 Cl (1 at 3.24, 4 at 3.36 and 4 at 3.50 Å)", "Cr": "6 Cl (4 at 2.47, 1 at 2.49 and 1 at 2.50 Å) [CrCl₆ octahedron]", "Cl1": "2 Cr at 2.50 Å (180° apart) and 4 Rb at 3.49 Å", "Cl2": "1 Cr at 2.49 Å and 5 Rb (1 at 3.24 and 4 at 3.50 Å)", "Cl3": "2 Cr at 2.47 Å (177° apart) and 4 Rb (2 at 3.36 and 2 at 3.47 Å)"}, "lowest_mixture_of_other_formulas": [{"formula": "Rb2CrCl4", "space_group": "Cmce", "share_of_atoms": 0.583, "formation_energy_eV_per_atom": -1.907, "structure_is_from": "the Materials Project"}, {"formula": "RbCrCl3", "space_group": "C2/c", "share_of_atoms": 0.417, "formation_energy_eV_per_atom": -1.752, "structure_is_from": "the Materials Project"}], "energy_above_that_mixture_meV_per_atom": 9}, "notes_on_the_results": {"notes": ["Another state ties with parallel spins, which are shown by convention.", "Through its 6 Cl, Cr shares corners with 5 Cr (Cr–Cl–Cr 177 to 180°). That count leaves out Rb.", "The relaxed crystal is itself among the listed phases, one built by analogy with a form of Rb₃Mn₂Cl₇.", "The magnetic order is undecided, since the lowest states are too close to rank with confidence.", "The Cr ions lie on a symmetry axis and, by a rough count from the net moment, may have their d level partly filled, and no run started from a Jahn–Teller distortion that alternates from ion to ion. So r²SCAN+U+rVV10 could have missed a gap that needs such a distortion, or an order of the orbitals or charges.", "Occupations of the d shells' natural orbitals, out of 1 for each spin, with U = 1 eV on Cr: Cr, majority 0.99 × 3, 0.65, 0.64 and minority 0.12 × 2, 0.04 × 3.", "The electrons with a U may settle in several states, and this is the lowest that a search found in this cell.", "Its electrons could fill whole bands, but these overlap the next by at least 1.72 eV.", "The crystal comes out as a metal with its U, which suits insulators: a U favours moments, and an order of charges or orbitals that would open a gap can be missed."]}, "run_times": {"relaxation_and_ground_state": ["The learned potential PET-OMat, first guess at the structure, which DFT may not use (12 atoms): 10 s on 4 vCPUs (AMD EPYC).", "r²SCAN+U+rVV10 single point, 14 runs (12 atoms, spin-polarised): from 7 s (25 k-points, light settings) to 41 s (49 k-points) on 4 vCPUs, summing to 4.2 min.", "r²SCAN+U+rVV10 single point, 11 runs (spin-polarised): from 7 s (24 atoms, 36 k-points, light settings) to 2.6 min (48 atoms, 80 k-points) on 16 vCPUs, summing to 7.0 min.", "r²SCAN+U+rVV10 search for the lowest filling of the orbitals, 2 runs (12 atoms, 9 k-points, spin-polarised, light settings): 9 s to 2.2 min each on 4 vCPUs (AMD EPYC).", "r²SCAN+U+rVV10 relaxation, 3 runs (spin-polarised): from 18 s (12 atoms, 128 k-points, 6 steps) to 85 s (48 atoms, 40 k-points, 9 steps) on 16 vCPUs, summing to 2.3 min.", "r²SCAN+U+rVV10 single point with band energies, 2 runs (12 atoms, 288 k-points, spin-polarised): 15 s (bands at 14 k-points) and 20 s (bands at 91 k-points) on 16 vCPUs.", "Together these used 3.1 vCPU-hours."]}}